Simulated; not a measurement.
{"formula": "BaCa2V2O8", "space_group": "R-3m", "property": "spin–orbit splittings at the band edges", "method": {"name": "r²SCAN with spin–orbit coupling", "program": "dft", "known_error": "In our tests on 11 semiconductors with no atom heavier than tellurium, r²SCAN's split-off energies were typically 5% under the measured ones (in Carrier and Wei, arXiv:cond-mat/0403409), while its gaps are usually too narrow, and its spin splittings have had only one test against measurement (Sakano et al., arXiv:1205.3005)."}, "notes": ["The bands, and so the gap, were made self-consistent with spin–orbit coupling, with no atom moved.", "The crystal has an inversion, which with time reversal keeps every level twofold, so no band's spins are split.", "Coordinates of k are in the reciprocal axes of the conventional cell.", "The remaining notes are on the crystal's structure and ground state.", "In our tests on thirteen oxides of pentavalent V, the gap in r²SCAN was from 13% narrower than the measured one to 30% wider, and more often wider."], "values": {"r²SCAN_gap_without_the_coupling_eV": 3.94, "r²SCAN_gap_with_the_coupling_eV": 3.94, "valence_top_at": "Γ", "conduction_bottom_at": "zone-boundary point k = (0.5, 0, 0.5)", "valence_spin_splitting_meV": 0, "valence_spin_splitting_coefficient_α_eV_Å": 0, "conduction_spin_splitting_meV": 0, "conduction_spin_splitting_coefficient_α_eV_Å": 0}, "structure": {"cell": {"a": 5.562, "c": 19.699}, "sites": [["Ba", "3a", 0, 0, 0], ["Ca", "6c", 0, 0, 0.2007], ["V", "6c", 0, 0, 0.4095], ["O", "6c", 0, 0, 0.3222], ["O", "18h", 0.1677, 0.8323, 0.107]], "relaxed_in": "r²SCAN", "starting_structure": "a calculated one from the Open Quantum Materials Database"}, "ground_state": {"method": "r²SCAN", "program": "dft", "energy_above_hull_meV_per_atom": 39, "magnetic_order": "none"}, "notes_on_the_results": {"notes": ["Without the coupling, neither edge is a threefold level that lies clear of the other bands, so no split-off energy is given.", "The remaining notes are on the crystal's structure and ground state.", "The crystal lies 39 meV per atom above another structure of this formula, one from OQMD in space group R-3."]}, "run_times": {"this_property": ["r²SCAN+SOC single point with band energies (13 atoms, 4×4×4 k-mesh, with a search for the band edges over many further k-points): 9 s on 16 vCPUs (AMD EPYC)."]}}